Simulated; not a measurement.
{"formula": "BiAlF6", "space_group": "R-3", "property": "electronic permittivity and Born charges", "method": {"name": "HSE06 perturbation theory, with the ions held, on the structure from r²SCAN", "program": "dft", "known_error": "In our tests of HSE06 on 19 crystals without moments, the electronic permittivity was typically 2% from the measured one, and at worst 35% too low."}, "notes": ["The indices and the reflectance, at normal incidence, hold well below the gap and above the vibrations, and the polarisability is by Clausius and Mossotti's relation. A single permittivity is a mean over directions, and the single index and the reflectance follow from the mean electronic permittivity. The principal indices are listed lowest first, and the birefringence is their spread.", "Tensors have x along a and y in the plane of a and b, and a Born tensor is that of the atom at its site's listed position, with a row for each direction of the field.", "The structure's stability wasn't tested in HSE06.", "The values leave out spin–orbit coupling.", "The remaining notes are on the crystal's structure and ground state.", "Without spin–orbit coupling, the gap in r²SCAN of a compound of Pb, Bi or Po can be far wider than the real one, as it is in PbTe and Bi₂Te₃.", "With spin–orbit coupling a gap in r²SCAN is usually too narrow, so it needn't be nearer the real one than the gap without."], "values": {"electronic_permittivity": 2.35, "refractive_index": 1.53, "principal_refractive_indices": [1.53, 1.53, 1.537], "birefringence": 0.007, "reflectance_below_the_gap": 0.044, "electronic_polarisability_Å3_per_formula_unit": 8.19, "electronic_permittivity_tensor": [[2.34, 0, 0], [0, 2.34, 0], [0, 0, 2.36]], "born_charges_e": [{"site": "Bi", "mean": 4.1, "tensor": [[4.11, -0.16, 0], [0.16, 4.11, 0], [0, 0, 4.09]]}, {"site": "Al", "mean": 3.32, "tensor": [[3.19, 0.63, 0], [-0.63, 3.19, 0], [0, 0, 3.59]]}, {"site": "F", "mean": -1.24, "tensor": [[-0.78, -0.22, -0.09], [-0.06, -1.65, -0.77], [-0.07, -0.76, -1.28]]}]}, "structure": {"cell": {"a": 5.199, "c": 14.19}, "sites": [["Bi", "3a", 0, 0, 0], ["Al", "3b", 0, 0, 0.5], ["F", "18f", 0.0044, 0.2856, 0.5739]], "relaxed_in": "r²SCAN", "starting_structure": "a calculated one from the Alexandria database"}, "ground_state": {"method": "r²SCAN", "program": "dft", "energy_above_hull_meV_per_atom": 52, "magnetic_order": "none"}, "run_times": {"this_property": ["HSE06 single point (8 atoms, 25 k-points): 9 s on 16 vCPUs (Intel Xeon).", "HSE06 DFPT permittivity and Born charges with their ground state (8 atoms, 25 k-points, further k-points of its own for the field's response): 17 s on 16 vCPUs (Intel Xeon).", "Together these used 6.9 vCPU-minutes."]}}